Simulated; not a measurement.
{"series": "Guests in place of Mo at the coincidence interface of tetragonal MoSi2(110) with TiN(001)", "what_changes": "the guest", "about": "These values are gathered from the members' own records, and the series may have further members that aren't given here. A pair of members is compared in the methods that have both. The methods disagree on it if two put it in opposite orders, each by more than any stated margin, and it's otherwise too close to tell if one is within that margin. Signs are counted likewise. A percentage is null where the mean size is within the margin. Agreement between methods doesn't show that they're right.", "quantities": [{"quantity": "segregation energy, in eV: the guest's lowest form at the interface less its lowest in the bulk, so negative where it's bound", "methods_and_checks": ["r²SCAN relaxations, from a learned potential's search, with the other methods as single points on those structures, scaled to their own lattices. They're at 0 K, with one guest in a small periodic cell. A guest is kept to its named sort of site, in the bulk too, though it may prefer another. In our tests on 6 cases at interfaces, twice the area moved the lowest segregation energy by 0.04 eV on average (8% of the mean size, and at most 0.11 eV), and the change in the work of separation by 0.07 eV on average (8% of the mean size, and at most 0.18 eV). Harder searches on other potentials found a form over 0.05 eV lower, in the bulk or at the interface, in none of 20 random cases, and on the faces in 4 of 20. None of those tests had a compound wire or SiO2. The perfect crystal's energy, from which a segregation energy counts, is corrected to a cell of 432 sites, by a method's own change there, or else by that of r²SCAN (or RPBE, for RPBE+D4). In MoSi2 and WSi2 a defect's energy can converge slowly with the cell's size. So a weak binding's sign may differ at a lower coverage. Too few measurements could be compared to pass or fail our segregation energies at interfaces. Against the only one, a loosely measured enthalpy at Al's interface with Al₂O₃, r²SCAN bound the guest too weakly, by 57% of the measured size."], "members": [{"member": "Al in place of Mo", "note": "A form at the interface that relaxed about 0.3 eV lower isn't counted, since in it the guest or a host's atom moved to the other element's site.", "r²SCAN": -2.22, "PBEsol": -2.14, "RPBE": -2.09}, {"member": "Si in place of Mo", "r²SCAN": -3.36, "PBEsol": -3.09, "RPBE": -3.08}, {"member": "P in place of Mo", "r²SCAN": -4.01, "PBEsol": -3.64, "RPBE": -3.46}, {"member": "S in place of Mo", "r²SCAN": -4.12, "PBEsol": -3.66, "RPBE": -3.61}, {"member": "Cl in place of Mo", "r²SCAN": -4.69, "PBEsol": -4.22, "RPBE": -4.21}], "agreement": {"margin": 0.05, "all methods": {"on_each_member's_sign": {"agree": 5, "disagree": 0}, "on_each_pair's_order": {"agree": 9, "disagree": 0, "too_close_to_tell": 1}}, "PBEsol against r²SCAN": {"on_each_member's_sign": {"agree": 5, "disagree": 0}, "on_each_pair's_order": {"agree": 9, "disagree": 0, "too_close_to_tell": 1}, "mean_difference": 0.33, "mean_absolute_difference_as_percent_of_the_mean_size": 9.0, "mean_absolute_difference_in_changes_between_members_as_percent_of_their_mean_size": 17.0}, "RPBE against r²SCAN": {"on_each_member's_sign": {"agree": 5, "disagree": 0}, "on_each_pair's_order": {"agree": 10, "disagree": 0}, "mean_difference": 0.39, "mean_absolute_difference_as_percent_of_the_mean_size": 10.6, "mean_absolute_difference_in_changes_between_members_as_percent_of_their_mean_size": 18.8}}}, {"quantity": "change in the ideal work of separation, in eV for each guest, when the interface is parted into two free faces, with the guest on the face of the wire", "methods_and_checks": ["r²SCAN relaxations, from a learned potential's search, with the other methods as single points on those structures, scaled to their own lattices. They're at 0 K, with one guest in a small periodic cell. A guest is kept to its named sort of site, in the bulk too, though it may prefer another. In our tests on 6 cases at interfaces, twice the area moved the lowest segregation energy by 0.04 eV on average (8% of the mean size, and at most 0.11 eV), and the change in the work of separation by 0.07 eV on average (8% of the mean size, and at most 0.18 eV). Harder searches on other potentials found a form over 0.05 eV lower, in the bulk or at the interface, in none of 20 random cases, and on the faces in 4 of 20. None of those tests had a compound wire or SiO2. This sort missed its lab check, of the sign of a guest's effect on adhesion. With the guest in the lowest form that counted on either face, r²SCAN (in some cases r²SCAN+rVV10) had the right sign in 12 of 13 cases where it lowers a measured adhesion, and in 6 of 11 where it raises one (3 of 11 before we found values on oxides' faces unsound, and stopped counting them). With the guest kept on the wire's face those were 9 of 13 and 9 of 11. Most of the measurements are loose, and a bare face can be far more reactive than a real one."], "members": [{"member": "Al in place of Mo", "note": "A form at the interface that relaxed about 0.3 eV lower isn't counted, since in it the guest or a host's atom moved to the other element's site.", "r²SCAN": -1.0, "PBEsol": -0.99, "RPBE": -0.86}, {"member": "Si in place of Mo", "r²SCAN": -1.08, "PBEsol": -1.1, "RPBE": -0.98}, {"member": "P in place of Mo", "r²SCAN": -1.82, "PBEsol": -1.53, "RPBE": -1.81}, {"member": "S in place of Mo", "r²SCAN": -2.47, "PBEsol": -2.36, "RPBE": -2.48}, {"member": "Cl in place of Mo", "note": "A form on the MoSi2 that relaxed about 0.1 eV lower than the one given there isn't counted, since in it the guest and another defect lie apart.", "r²SCAN": -2.0, "PBEsol": -1.87, "RPBE": -2.18}], "agreement": {"margin": 0.05, "all methods": {"on_each_member's_sign": {"agree": 5, "disagree": 0}, "on_each_pair's_order": {"agree": 10, "disagree": 0}}, "PBEsol against r²SCAN": {"on_each_member's_sign": {"agree": 5, "disagree": 0}, "on_each_pair's_order": {"agree": 10, "disagree": 0}, "mean_difference": 0.104, "mean_absolute_difference_as_percent_of_the_mean_size": 6.7, "mean_absolute_difference_in_changes_between_members_as_percent_of_their_mean_size": 19.2}, "RPBE against r²SCAN": {"on_each_member's_sign": {"agree": 5, "disagree": 0}, "on_each_pair's_order": {"agree": 10, "disagree": 0}, "mean_difference": 0.012, "mean_absolute_difference_as_percent_of_the_mean_size": 5.3, "mean_absolute_difference_in_changes_between_members_as_percent_of_their_mean_size": 19.4}}}, {"quantity": "change in the ideal work of separation, in eV for each guest, when the interface is parted into two free faces, with the guest on the face of the other material", "methods_and_checks": ["r²SCAN relaxations, from a learned potential's search, with the other methods as single points on those structures, scaled to their own lattices. They're at 0 K, with one guest in a small periodic cell. A guest is kept to its named sort of site, in the bulk too, though it may prefer another. In our tests on 6 cases at interfaces, twice the area moved the lowest segregation energy by 0.04 eV on average (8% of the mean size, and at most 0.11 eV), and the change in the work of separation by 0.07 eV on average (8% of the mean size, and at most 0.18 eV). Harder searches on other potentials found a form over 0.05 eV lower, in the bulk or at the interface, in none of 20 random cases, and on the faces in 4 of 20. None of those tests had a compound wire or SiO2. This sort missed its lab check, of the sign of a guest's effect on adhesion. With the guest in the lowest form that counted on either face, r²SCAN (in some cases r²SCAN+rVV10) had the right sign in 12 of 13 cases where it lowers a measured adhesion, and in 6 of 11 where it raises one (3 of 11 before we found values on oxides' faces unsound, and stopped counting them). With the guest kept on the wire's face those were 9 of 13 and 9 of 11. Most of the measurements are loose, and a bare face can be far more reactive than a real one."], "members": [{"member": "Al in place of Mo", "note": "A form at the interface that relaxed about 0.3 eV lower isn't counted, since in it the guest or a host's atom moved to the other element's site.", "r²SCAN": 1.15, "PBEsol": 1.25, "RPBE": 1.28}, {"member": "Si in place of Mo", "r²SCAN": 0.08, "PBEsol": 0.37, "RPBE": 0.35}, {"member": "P in place of Mo", "r²SCAN": -0.36, "PBEsol": -0.08, "RPBE": -0.17}, {"member": "S in place of Mo", "r²SCAN": -1.08, "PBEsol": -0.46, "RPBE": -1.04}, {"member": "Cl in place of Mo", "note": "A form on the MoSi2 that relaxed about 0.1 eV lower than the one given there isn't counted, since in it the guest and another defect lie apart.", "r²SCAN": -2.88, "PBEsol": -2.44, "RPBE": -2.83}], "agreement": {"margin": 0.05, "all methods": {"on_each_member's_sign": {"agree": 5, "disagree": 0}, "on_each_pair's_order": {"agree": 10, "disagree": 0}}, "PBEsol against r²SCAN": {"on_each_member's_sign": {"agree": 5, "disagree": 0}, "on_each_pair's_order": {"agree": 10, "disagree": 0}, "mean_difference": 0.346, "mean_absolute_difference_as_percent_of_the_mean_size": 31.2, "mean_absolute_difference_in_changes_between_members_as_percent_of_their_mean_size": 13.0}, "RPBE against r²SCAN": {"on_each_member's_sign": {"agree": 5, "disagree": 0}, "on_each_pair's_order": {"agree": 10, "disagree": 0}, "mean_difference": 0.136, "mean_absolute_difference_as_percent_of_the_mean_size": 12.3, "mean_absolute_difference_in_changes_between_members_as_percent_of_their_mean_size": 6.5}}}]}